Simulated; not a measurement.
{"formula": "ScGaO3", "space_group": "Pnma", "property": "orbital make-up of the electronic states", "method": {"name": "r²SCAN, with Löwdin's projections of the states", "program": "our DFT code", "known_error": "In our tests on 61 crystals, our DFT code and VASP agreed within 0.05 eV on a centre and 1 point on a share nine times in ten, but another choice of orbitals often changes a share by 10 to 60% of itself, and typically moves a centre by 0.1 eV, or by 0.3 for an early metal's d and 0.7 for a metal's p."}, "notes": ["Our DFT code projects the states on free atoms' orbitals, made orthogonal by Löwdin's method, and our own script averages over energy, so counts and shares are approximate.", "A shell's centre is the mean energy of the middle 80% of its filled states, over all its element's atoms, and its marks are the means around their 10% and 90% points. Its count includes its share of the bonds, so a formally empty shell has one too.", "What a shell has below the lowest energy that is counted, as in the 2s bands of N, O and F, is left out, so its count can be short.", "Energies are from the valence-band top, and states are counted down to −12 eV, or −17 for Ga 4s. A shell may have gaps between its marks, so its centre is a mean and needn't be a level. Weight in a distant band can pull a mark far out, and the centre too.", "The shares of the highest filled and the lowest empty state are means over any states that are degenerate with them. Those within 0.3 eV can differ, since a flatter band nearby can outweigh that state.", "The rest of the states lies in shells that aren't named, such as most elements' outer s, or in no orbital, as between the atoms. At the lowest empty state it is so large that the named shells are a poor description. Most metals' empty p shells aren't projected on, so their neighbours' counts and shares take in part of that weight.", "The d shell of Sc is wide enough to take in part of the neighbours' states, so its weight in the filled states can be too high.", "The remaining notes are on the crystal's structure and ground state.", "The gap in r²SCAN is typically 20 to 30% too narrow, by our tests."], "caution": "The crystal's structure or ground state is in some doubt; see the notes after the results.", "values": {"filled_shells": {"Sc 3d": {"electrons_per_atom": 1.1, "centre_eV": -2.27, "lower_mark_eV": -4.7, "upper_mark_eV": -0.7}, "Ga 4s": {"electrons_per_atom": 0.5, "centre_eV": -5.61, "lower_mark_eV": -6.7, "upper_mark_eV": -3.0}, "Ga 4p": {"electrons_per_atom": 0.7, "centre_eV": -3.45, "lower_mark_eV": -5.1, "upper_mark_eV": -1.6}, "O 2p": {"electrons_per_atom": 5.0, "centre_eV": -1.92, "lower_mark_eV": -4.6, "upper_mark_eV": -0.4}}, "shares_within_0.3_eV_of_the_valence_band_top_percent": {"O 2p": 95, "Sc 3d": 3, "the rest": 3}, "shares_within_0.3_eV_of_the_conduction_band_bottom_percent": {"Sc 3d": 84, "Ga 4s": 5, "O 2p": 4, "Ga 4p": 2, "the rest": 5}, "shares_of_the_highest_filled_state_percent": {"O 2p": 96, "Sc 3d": 3, "the rest": 1}, "shares_of_the_lowest_empty_state_percent": {"Ga 4s": 41, "O 2p": 12, "Sc 3d": 2, "the rest": 46}}, "structure": {"cell": {"a": 5.335, "b": 7.483, "c": 5.013}, "sites": [["Sc", "4c", 0.0705, 0.25, 0.4746], ["Ga", "4a", 0, 0, 0], ["O", "4c", 0.4408, 0.25, 0.639], ["O", "8d", 0.1912, 0.5708, 0.6874]], "relaxed_in": "r²SCAN", "starting_structure": "a calculated one from the Materials Project"}, "ground_state": {"method": "r²SCAN", "program": "our DFT code", "energy_above_hull_meV_per_atom": 56, "magnetic_order": "none"}, "notes_on_the_results": {"notes": ["The remaining notes are on the crystal's structure and ground state.", "The crystal lies 56 meV per atom above another structure of this formula, one from the Materials Project in space group P6_3cm."]}, "run_times": {"this_property": ["Our DFT code, r²SCAN single point with density of states (20 atoms, 100 k-points, 968-point k-mesh for the density of states): 25 s on 16 vCPUs (AMD EPYC)."]}}